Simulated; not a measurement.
{"formula": "Sn3Ir2Te3", "space_group": "R-3", "property": "dielectric response", "method": {"name": "r²SCAN perturbation theory for the field, and r²SCAN+rVV10 finite displacements for the vibrations, at 0 K", "program": "dft"}, "notes": ["In our tests on crystals that have gaps under 1.5 eV and no Pb or Bi, the electronic permittivity was up to 40% off.", "The indices and the reflectance, at normal incidence, hold well below the gap and above the vibrations, and the polarisability is by Clausius and Mossotti's relation. A single permittivity is a mean over directions, and the single index and the reflectance follow from the mean electronic permittivity. The principal indices are listed lowest first, and the birefringence is their spread.", "Tensors have x along a and y in the plane of a and b, and a Born tensor is that of the atom at its site's listed position, with a row for each direction of the field. An element's sites are numbered in the structure's order.", "The listed frequencies are harmonic, at Γ and transverse, with each degenerate set given once. Stability away from Γ wasn't calculated.", "The values leave out spin–orbit coupling.", "The remaining notes are on the crystal's structure and ground state.", "Without spin–orbit coupling, a narrow gap in r²SCAN+rVV10 of a compound of Sb, Te, Hg or Tl can be too wide as well as too narrow."], "caution": "Some of these results are doubtful; see the notes after them.", "structure": {"cell": {"a": 13.238, "c": 16.242}, "sites": [["Sn", "18f", 0.0017, 0.1644, 0.3393], ["Sn", "18f", 0.0555, 0.7854, 0.9449], ["Ir", "6c", 0, 0, 0.2499], ["Ir", "18f", 0.0008, 0.5003, 0.7517], ["Te", "18f", 0.0163, 0.1797, 0.834], ["Te", "18f", 0.053, 0.6016, 0.1016]], "relaxed_in": "r²SCAN+rVV10", "starting_structure": "a calculated one from the Materials Project"}, "values": {"static_permittivity": 22.2, "electronic_permittivity": 16.1, "ionic_permittivity": 6.15, "refractive_index": 4.01, "principal_refractive_indices": [4.003, 4.009, 4.009], "birefringence": 0.006, "reflectance_below_the_gap": 0.361, "electronic_polarisability_Å3_per_formula_unit": 40.9, "static_permittivity_tensor": [[22.3, 0, 0], [0, 22.3, 0], [0, 0, 21.9]], "electronic_permittivity_tensor": [[16.1, 0, 0], [0, 16.1, 0], [0, 0, 16.0]], "born_charges_e": [{"site": "Sn1", "mean": 3.36, "tensor": [[3.27, 0.72, 0.36], [0.71, 3.75, 0.04], [0.24, 0.07, 3.07]]}, {"site": "Sn2", "mean": 3.35, "tensor": [[3.02, 0.08, -0.55], [0.01, 3.26, -0.61], [-0.49, -0.53, 3.78]]}, {"site": "Ir1", "mean": -5.17, "tensor": [[-5.4, 0.01, 0], [-0.01, -5.4, 0], [0, 0, -4.71]]}, {"site": "Ir2", "mean": -5.05, "tensor": [[-4.76, 0.39, -0.12], [0.41, -5.07, -0.26], [-0.1, -0.2, -5.31]]}, {"site": "Te1", "mean": 0.03, "tensor": [[0, 0.26, -0.05], [0.26, 0.35, 0.06], [0.01, 0.25, -0.26]]}, {"site": "Te2", "mean": 0.02, "tensor": [[-0.32, -0.08, -0.17], [0, 0.1, 0.39], [-0.02, 0.15, 0.28]]}], "infrared_active_frequencies_cm-1": [80, 80, 83, 84, 90, 95, 96, 101, 107, 109, 127, 130, 135, 136, 142, 143, 165, 166, 172, 177, 179, 179, 181, 190, 191, 197, 212, 213, 220, 230], "permittivity_that_each_adds": [0.14, 0.1, 0.04, 0.06, 0.0, 0.0, 0.19, 0.0, 1.26, 0.37, 0.88, 0.41, 0.01, 0.01, 0.16, 0.08, 0.5, 0.55, 0.19, 0.01, 0.03, 0.0, 0.07, 0.0, 0.05, 0.1, 0.7, 0.0, 0.0, 0.24], "other_optical_frequencies_cm-1": [52, 52, 68, 68, 79, 80, 97, 105, 107, 114, 115, 115, 121, 122, 125, 136, 146, 148, 161, 162, 169, 170, 173, 182, 185, 188, 188, 201, 210, 216, 219, 224], "highest_polar_longitudinal_frequency_cm-1": 236}, "ground_state": {"method": "r²SCAN+rVV10", "program": "dft", "energy_above_hull_meV_per_atom": 0, "magnetic_order": "none"}, "notes_on_the_results": {"notes": ["The least direct gap is only 0.79 eV in r²SCAN+rVV10, whose gaps are usually too narrow, so the electronic permittivity and the figures that grow with it may be too large. In our tests r²SCAN's ε∞ was 7% above measurement in GaAs, but 29% in Cu₂O, whose band edge has d states.", "Of the 6.15 that the ions add to the mean permittivity, 1.26 comes from the vibration at 107 cm⁻¹ (kinetic energy 36% Te, 32% Sn and 32% Ir), 0.88 from that at 127 cm⁻¹ (44% Sn, 38% Te and 18% Ir) and 0.70 from that at 212 cm⁻¹ (56% Sn and 39% Ir). The lowest vibration that adds 0.1 or more is at 80 cm⁻¹ (70% Sn and 22% Te), and adds 0.14. The polar vibrations' mean frequency, weighted by what each adds and taken over inverse squares, is 128 cm⁻¹.", "The lowest optical vibration's kinetic energy is 43% Sn, 30% Ir and 27% Te, and the highest one's 78% Sn and 16% Ir.", "The structure's symmetry forbids piezoelectricity."], "on_the_method": {"known_error": "In our tests against measurements, in r²SCAN, electronic permittivities over 5, in transition metals' compounds, were typically 16% too high (12 crystals), and static ones from 20 to 40 were 16% off (20, mostly measured at room temperature)."}}, "run_times": {"this_property": ["r²SCAN+rVV10 finite-difference Γ-point phonons with their ground state (32 atoms, 54 k-points): 9.2 min on 16 vCPUs (AMD EPYC 9R45).", "r²SCAN DFPT permittivity and Born charges with their ground state (32 atoms, 54 k-points, further k-points of its own for the field's response): 5.4 min on 16 vCPUs (Intel Xeon 6975P-C).", "Together these used 3.9 vCPU-hours."]}}